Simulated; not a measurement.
{"formula": "Lu2BiO2", "space_group": "I4/mmm", "property": "optical response and colour of a metal", "method": {"name": "r²SCAN", "program": "dft", "known_error": "In our tests on 21 metals, its reflectance near 633 nm missed the measured one by 4 percentage points in the median, but by 19 to 28 in copper, TiN and AuAl₂, and in an earlier test by 38 in VN."}, "notes": ["The spectrum is that of independent particles, without local fields or spin–orbit coupling. The free electrons' damping isn't calculated, but taken as 0.1 eV. The transitions between bands are smeared by 0.1 eV, and their lifetimes, which would smooth peaks and dips, are left out.", "The lowest plasmon is taken as the first energy at which ε₁ rises through zero with an ε₂ under 2, or under 5 if that zero is sharp. The strongest peak of energy loss can lie far higher."], "structure": {"cell": {"a": 3.791, "c": 13.222}, "sites": [["Lu", "4e", 0, 0, 0.3313], ["Bi", "2a", 0, 0, 0], ["O", "4d", 0, 0.5, 0.25]], "relaxed_in": "r²SCAN", "starting_structure": "a guess, made by putting other elements into another crystal's structure, and relaxing or resizing it with learned potentials"}, "values": {"unscreened_plasma_energy_of_free_electrons_eV": 4.92, "least_unscreened_plasma_energy_over_polarisations_eV": 0.29, "polarisation_of_plasmon_and_onset": "across c", "lowest_plasmon_eV": 2.34, "interband_onset_eV": null, "width_of_clear_window_above_plasmon_eV": 0.52, "reflectance_percent": {"450 nm": 16, "550 nm": 44, "633 nm": 65, "650 nm": 66}, "permittivity_at_633_nm": {"ε1": 0.12, "ε2": 0.53}, "dip_in_reflectance": {"wavelength_nm": 500, "reflectance_percent": 9}, "interband_ε2": {"0.5 eV": 19, "0.75 eV": 3.9, "1 eV": 1.5, "1.25 eV": 0.69, "1.5 eV": 0.36, "2 eV": 0.21, "3 eV": 1.2, "5 eV": 9.1}, "colour_CIELAB": {"L*": 70, "a*": 23, "b*": 43, "C*": 48}, "sunlight_absorbed_by_an_opaque_piece_percent": 45, "daylight_through_a_10_nm_film_percent": 82, "width_of_hyperbolic_range_eV": 1.98, "absorption_of_a_small_sphere_in_water_um2_per_um3": {"400 to 700 nm": 27, "700 to 1350 nm": 2.6}, "mean_interband_ε2_from_800_to_2500_nm": 3.3}, "ground_state": {"method": "r²SCAN", "program": "dft", "energy_above_hull_meV_per_atom": 0, "magnetic_order": "none"}, "notes_on_the_results": {"notes": ["A reflectance is a flat surface's at normal incidence, and the colour is that of its mirror reflection in daylight. They and ε are means over polarisations. The film is free-standing, and the sunlight is AM1.5G. The sphere is far smaller than the wavelength, and a value for a range is a mean over photon energy. The dip is the lowest clear local minimum from 390 to 750 nm, and its place is only rough.", "The crystal is so anisotropic that the film is calculated from the whole tensor of ε, and not from its mean. The film's value is the daylight that passes through flat grains which are much wider than the wavelength, averaged over all their orientations, for unpolarised light that falls face on. A single crystal 10 nm thick would pass 71 to 92%, depending on its orientation. A film whose grains are far smaller than its thickness would pass 80%, by Bruggeman's effective medium. We haven't tested either model of the grains against a measured film, and grains of a size between them can give a value outside both.", "The free electrons' plasma energy is 4.92 eV (6.0 across c and 0.3 along c). The plasmon is given for light polarised across c, where the crystal conducts best. With the transitions between bands, the lowest plasmon lies at 2.34 eV, where that polarisation's ε₁ rises through zero and ε₂, with the free electrons' part, is 0.48. By axis, the lowest plasmons are: 2.34 eV across c and none under 8 eV along c.", "Up to 8 eV, the mean ε₂ of the transitions between bands has local peaks of 22 at 0.4 eV and 14 at 4.6 eV. For light polarised across c, the ε₂ of the transitions between bands is already over 1 at 0.3 eV, the lowest energy that is looked at, so no onset is given. But it falls under 1 higher up. Counting only energies below 5 eV, it stays there longest from 1.26 eV, and that stretch ends at 2.87 eV. It stays under 1 from the plasmon up to 2.87 eV, which is a clear window of 0.52 eV.", "At 633 nm, by axis, ε is −3.8 + 0.74i across c and 8.0 + 0.12i along c. Depending on the polarisation, it reflects 86% across c and 23% along c, a contrast of 63 points.", "Between 0.5 and 5 eV, a small sphere of it in water absorbs with its most prominent peak at 1.98 eV, where its cross-section for each volume is 197 μm² per μm³ and ε is −3.6 + 0.72i for the polarisation that absorbs most. The sphere's plasmon needs ε₁ near −3.5 and a small ε₂.", "From 0.3 eV, the lowest energy that is looked at, to 2.28 eV the crystal is hyperbolic: ε₁ is negative for one polarisation and positive for another, and in both larger in size than ε₂. The loss matters least at 1.52 eV, where ε is −11 + 1.5i across c and 7.6 + 0.01i along c. Its upper end is set by the negative ε₁, and just beyond it ε is −0.47 + 0.51i across c."]}, "run_times": {"this_property": ["r²SCAN single point with independent-particle optics (5 atoms, 800 k-points, 39 empty bands): 6.8 min on 4 vCPUs (AMD EPYC)."]}}